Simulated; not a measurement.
{"formula": "Ba12Sr6Mg", "space_group": "R-3", "property": "electric field gradients and quadrupole couplings", "method": {"name": "r²SCAN", "program": "dft", "known_error": "In our tests on 74 crystals, none a known magnet or with a U, 83 quadrupole couplings lay typically 10% from the measured ones, but small ones can be far off, and in four salts with nearly degenerate d orbitals Fe's Mössbauer splittings were mostly 1.6 to 3 times too large."}, "caution": "Some of these results are doubtful; see the notes after them.", "structure": {"cell": {"a": 15.015, "c": 18.278}, "sites": [["Ba", "18f", 0.041, 0.1826, 0.8139], ["Ba", "18f", 0.0641, 0.8531, 0.4099], ["Sr", "18f", 0.0436, 0.4458, 0.7041], ["Mg", "3a", 0, 0, 0]], "relaxed_in": "r²SCAN", "starting_structure": "a calculated one from the Alexandria database"}, "values": {"sites": null}, "ground_state": {"method": "r²SCAN", "program": "dft", "energy_above_hull_meV_per_atom": 51, "magnetic_order": "ferromagnetic", "kind_of_order_is_decided_in_this_method": false}, "notes_on_the_results": {"notes": ["The run for the nuclei lost most of the crystal's weak moments, so its values aren't those of the magnetic state.", "The gradients are for atoms at rest. Vzz is the tensor's principal value of largest size, in 10²¹ V/m², and η its asymmetry. C_Q is the size of eQVzz/h, for ²⁵Mg, which has spin 5/2 and Q = +199 mb (Stone, IAEA, INDC(NDS)-0833, 2021). A site's number counts its element's sites in the structure's order. None is given as a value, since a gradient at Mg didn't settle.", "The gradient at Mg didn't settle, since its Vzz of about −0.29 changes by 0.24 on a coarser mesh of k-points.", "Vzz at other sites: Ba1 +4.49 to +5.41, Ba2 +3.58 to +4.27, Sr +1.87 to +2.75. Vzz at Ba1 is unsure, since it changes much with the k-points.", "At another element's site that isn't called unsure, a coarser mesh of k-points may change the gradient by up to a quarter, or by 0.04 × 10²¹ V/m² where it is small.", "The remaining notes are on the crystal's structure and ground state.", "The magnetic order is undecided, since no other order was obtained on this structure. DFT often gives a metal weak moments that the real one lacks, so this one's may not be real.", "A distortion to a lower symmetry shifts atoms by up to 0.02 Å, which is averaged out in the structure that is given."]}, "run_times": {"this_property": ["r²SCAN single point with electric field gradients, with its SCF unconverged, 2 runs (19 atoms, spin-polarised): 34 min (90 k-points) and 1.8 h (180 k-points) on 16 vCPUs (Intel Xeon).", "r²SCAN single point with electric field gradients, 2 runs (19 atoms, spin-polarised): 65 min (90 k-points) and 3.2 h (180 k-points) on 32 vCPUs (Intel Xeon).", "Together these used 176 vCPU-hours."]}}